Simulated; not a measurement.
{"formula": "Na4P4O8N4H4·2H2O", "space_group": "C2/c", "property": "spin–orbit splittings at the band edges", "method": {"name": "r²SCAN with spin–orbit coupling", "program": "dft", "known_error": "In our tests on 11 semiconductors with no atom heavier than tellurium, r²SCAN's split-off energies were typically 5% under the measured ones (in Carrier and Wei, arXiv:cond-mat/0403409), while its gaps are usually too narrow, and its spin splittings have had only one test against measurement (Sakano et al., arXiv:1205.3005)."}, "notes": ["The bands, and so the gap, were made self-consistent with spin–orbit coupling, with no atom moved.", "The crystal has an inversion, which with time reversal keeps every level twofold, so no band's spins are split.", "The remaining notes are on the crystal's structure and ground state.", "The gap in r²SCAN is typically 20 to 30% too narrow, by our tests."], "structure": {"cell": {"a": 22.196, "b": 5.136, "c": 15.615, "beta": 134.16}, "sites": [["Na", "8f", 0.0962, 0.1573, 0.1051], ["Na", "8f", 0.2455, 0.4267, 0.0949], ["P", "8f", 0.0544, 0.3363, 0.4224], ["P", "8f", 0.1191, 0.4618, 0.312], ["O", "8f", 0.0226, 0.086, 0.4287], ["O", "8f", 0.1163, 0.4933, 0.536], ["O", "8f", 0.1541, 0.2897, 0.8827], ["O", "8f", 0.1718, 0.3124, 0.301], ["O", "8f", 0.2069, 0.1438, 0.7136], ["N", "8f", 0.0256, 0.462, 0.6755], ["N", "8f", 0.0988, 0.2567, 0.3724], ["H", "8f", 0.0127, 0.2687, 0.6554], ["H", "8f", 0.1063, 0.0627, 0.3678], ["H", "8f", 0.1734, 0.2869, 0.6562], ["H", "8f", 0.2496, 0.1158, 0.7122]], "relaxed_in": "r²SCAN", "starting_structure": "a calculated one from the Materials Project"}, "values": {"r²SCAN_gap_without_the_coupling_eV": 5.35, "r²SCAN_gap_with_the_coupling_eV": 5.35, "valence_top_at": "Γ", "conduction_bottom_at": "Γ", "valence_spin_splitting_meV": 0, "valence_spin_splitting_coefficient_α_eV_Å": 0, "conduction_spin_splitting_meV": 0, "conduction_spin_splitting_coefficient_α_eV_Å": 0}, "ground_state": {"method": "r²SCAN", "program": "dft", "energy_above_hull_meV_per_atom": 37, "magnetic_order": "none"}, "notes_on_the_results": {"notes": ["Without the coupling, neither edge is a threefold level that lies clear of the other bands, so no split-off energy is given."]}, "run_times": {"this_property": ["r²SCAN+SOC single point with band energies (60 atoms, 24 k-points, with a search for the band edges over many further k-points): 42 s on 16 vCPUs (AMD EPYC)."]}}